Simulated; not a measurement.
{"formula": "Rb2CaMnCl6", "space_group": "Fm-3m", "property": "band gap", "method": {"name": "HSE06, without phonons or spin–orbit coupling", "program": "dft"}, "notes": ["Whether the gap is direct is judged in the zone of the magnetic cell, which is twice as large as the crystal's primitive cell and folds its bands.", "Excitations within a partly filled d shell can absorb light far below this gap.", "The remaining notes are on the crystal's structure and ground state.", "r²SCAN+U+rVV10 can choose the wrong magnetic order, or give one to a crystal that really has none."], "values": {"band_gap_eV": 5.71, "gap_type": "direct", "least_direct_gap_eV": 5.71, "sizes_of_the_largest_moments_within_atomic_spheres_μB": {"Mn": 4.48}}, "structure": {"cell": {"a": 10.351}, "sites": [["Rb", "8c", 0.25, 0.25, 0.25], ["Ca", "4a", 0, 0, 0], ["Mn", "4b", 0.5, 0.5, 0.5], ["Cl", "24e", 0.2575, 0, 0]], "relaxed_in": "r²SCAN+U+rVV10 (U = 1.7 eV on Mn)", "starting_structure": "a calculated one from the Alexandria database"}, "ground_state": {"method": "r²SCAN+U+rVV10", "program": "dft", "energy_above_hull_meV_per_atom": 10, "band_gap_eV": 4.82, "magnetic_order": "antiferromagnetic"}, "notes_on_the_results": {"notes": ["The remaining notes are on the crystal's structure and ground state.", "The spins lie 7.3 Å or more apart and hardly couple, so they would be paramagnetic at all but the lowest temperatures."], "on_the_method": {"known_error": "We have no test on such salts of divalent manganese, and in our tests on ten ionic halides without moments, to which it gave 4 to 6 eV, HSE06 was 1.1 to 2.6 eV narrower than the measured band gap."}}, "run_times": {"this_property": ["HSE06 single point with band energies (20 atoms, 16 k-points, bands at 2 k-points, spin-polarised): 52 s on 16 vCPUs (Intel Xeon)."]}}